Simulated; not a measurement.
{"formula": "RbBeRhSe3", "space_group": "Cmcm", "property": "effective masses", "method": {"name": "r²SCAN without spin–orbit coupling or phonons, as the bare bands' conductivity masses, averaged over each edge's carriers at 300 K", "program": "The DFT code and BoltzTraP2 26.3.1", "known_error": "We have no test on the edges of a gap that may lie between d levels, whose masses depend strongly on the functional."}, "notes": ["A carrier's mass is the harmonic mean over directions.", "The distance to the next band is the least at one k-point, among the states within 0.1 eV of the edge.", "Values are capped at 50 mₑ. A heavier mass is only rough, and the interpolation's noise can make it far too light.", "Coordinates of k are in the reciprocal axes of the conventional cell."], "caution": "Some of these results are doubtful; see the notes after them.", "structure": {"cell": {"a": 3.803, "b": 15.066, "c": 9.747}, "sites": [["Rb", "4c", 0, 0.2531, 0.25], ["Be", "4c", 0, 0.5326, 0.25], ["Rh", "4a", 0, 0, 0], ["Se", "4c", 0, 0.9449, 0.25], ["Se", "8f", 0, 0.3945, 0.5537]], "relaxed_in": "r²SCAN", "starting_structure": "a calculated one from the Open Quantum Materials Database"}, "values": {"electron_mass_mₑ": 0.66, "electron_masses_by_direction_mₑ": {"along c": 0.22, "along a": 21, "along b": "over 50"}, "electron_density_of_states_mass_mₑ": 5.2, "effective_density_of_conduction_states_at_300_K_per_cm3": 3e+20, "conduction_bottom_at": "zone-boundary point k = (0, 1, 0)", "distance_to_the_next_conduction_band_eV": 0.69, "hole_mass_mₑ": 1.7, "hole_masses_by_direction_mₑ": {"along c": 0.75, "along a": 2.9, "along b": 26}, "hole_density_of_states_mass_mₑ": 7.2, "effective_density_of_valence_states_at_300_K_per_cm3": 4.9e+20, "valence_top_at": "near k = (0.16, 0.07, 0)", "distance_to_the_next_valence_band_eV": 0.0}, "ground_state": {"method": "r²SCAN", "program": "dft", "energy_above_hull_meV_per_atom": 49, "magnetic_order": "none"}, "notes_on_the_results": {"notes": ["Electrons, whose edge lies at the zone-boundary point k = (0, 1, 0): 0.22 mₑ along c, 21.4 along a and 51 along b, with a harmonic mean of 0.66. Their density-of-states mass, with all bands and valleys, is 5.17 mₑ. At the edge's own wavevector, the next band lies 1.82 eV higher. Among the states within 0.1 eV of the edge, that vertical distance falls to about 0.69 eV.", "HSE06 puts the conduction bottom at Γ, so the electrons' masses may differ from these.", "HSE06 puts the valence top at Γ, so the holes' masses may differ from these.", "With spin–orbit coupling the valence top is at Γ, so the holes' masses may differ from these.", "The remaining notes are on the crystal's structure and ground state.", "At its size, the gap in r²SCAN is typically 20 to 40% too narrow, by our tests, and can be under half the real one."]}, "run_times": {"this_property": ["r²SCAN single point with band energies, 6 runs (12 atoms, 80 k-points): from 12 s (bands at 274 k-points) to 48 s (bands at 320 k-points) on 16 vCPUs, summing to 2.4 min.", "r²SCAN single point with band energies (12 atoms, 80 k-points, bands at 1 k-point): 17 s on 4 vCPUs (Intel Xeon).", "BoltzTraP2, band interpolation and Boltzmann transport (12 atoms, 6 bands, 818 irreducible k-points): 30 s on 4 vCPUs (AMD EPYC).", "Together these used 41 vCPU-minutes."]}}